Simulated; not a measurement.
{"formula": "Ce2MnCoSb2O2", "space_group": "Pm", "property": "band gap", "method": {"name": "HSE06, without phonons or spin–orbit coupling", "program": "dft", "known_error": "In our tests HSE06 left no gap in two magnets that are measured to have one of about 1 eV or more."}, "notes": ["The calculation keeps the crystal's symmetry, so it could miss a gap that needs orbitals or charges to order, or atoms to pair.", "The remaining notes are on the crystal's structure and ground state.", "r²SCAN leaves the 4f electron of trivalent Ce at the Fermi level, which can make an insulator a metal. A partly filled 4f shell has several states in r²SCAN, and a calculation can end in one that is up to 0.1 eV per atom above the lowest.", "r²SCAN can give a metal moments that are too large, or that the real one lacks, and can choose the wrong order."], "caution": "The crystal's structure or ground state is in some doubt; see the notes after the results.", "values": {"band_gap_eV": 0.0}, "structure": {"cell": {"a": 4.109, "b": 4.103, "c": 9.446, "beta": 91.35}, "sites": [["Ce", "1a", 0, 0, 0], ["Ce", "1b", 0.4877, 0.5, 0.7523], ["Mn", "1a", 0.4659, 0, 0.3742], ["Co", "1b", 0.0187, 0.5, 0.3755], ["Sb", "1a", 0.9768, 0, 0.5527], ["Sb", "1b", 0.5158, 0.5, 0.1958], ["O", "1a", 0.4983, 0, 0.8755], ["O", "1b", 0.997, 0.5, 0.8745]], "relaxed_in": "r²SCAN", "starting_structure": "a calculated one from the Open Quantum Materials Database"}, "ground_state": {"method": "r²SCAN", "program": "dft", "energy_above_hull_meV_per_atom": 46, "band_gap_eV": 0.0, "band_gap_with_spin_orbit_eV": 0.0, "magnetic_order": "antiferromagnetic"}, "notes_on_the_results": {"notes": ["The remaining notes are on the crystal's structure and ground state.", "The crystal's relaxation began in space group P-4m2 with 8 atoms in the primitive cell, and didn't keep that symmetry.", "Spin–orbit coupling takes the ground state's density of states at the Fermi level from 0.44 to 0.65 per eV per atom. So large a change may come from a sharp peak, and is then unreliable."]}, "run_times": {"this_property": ["HSE06 single point with band energies, with its SCF unconverged (16 atoms, 48 k-points, bands at 9 k-points, spin-polarised): 2.8 min on 16 vCPUs (Intel Xeon).", "HSE06 single point with band energies (16 atoms, 48 k-points, bands at 9 k-points, spin-polarised): 3.9 h on 16 vCPUs (Intel Xeon).", "HSE06 single point with band energies (16 atoms, 48 k-points, bands at 9 k-points, spin-polarised): 75 min on 32 vCPUs (Intel Xeon).", "PBEsol+U single point, with its SCF unconverged (16 atoms, 12 k-points, spin-polarised): 8.9 min on 4 vCPUs (Intel Xeon).", "PBEsol+U single point, 2 runs (16 atoms, 12 k-points, spin-polarised): 29 s to 9.9 min each on 4 vCPUs (Intel Xeon).", "PBEsol+U search for the lowest filling of the orbitals (16 atoms, 12 k-points, spin-polarised, light settings): 7.9 min on 4 vCPUs (Intel Xeon).", "Together these used 105 vCPU-hours."]}}